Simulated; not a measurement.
{"formula": "LaFe2Al9", "space_group": "I4_1/amd", "property": "electric field gradients and quadrupole couplings", "method": {"name": "r²SCAN", "program": "dft", "known_error": "In our tests on 74 crystals, none a known magnet or with a U, 83 quadrupole couplings lay typically 10% from the measured ones, but small ones can be far off, and in four salts with nearly degenerate d orbitals Fe's Mössbauer splittings were mostly 1.6 to 3 times too large."}, "notes": ["The gradients are for atoms at rest. Vzz is the tensor's principal value of largest size. A coupling is the size of eQVzz/h, for the isotope's tabulated quadrupole moment Q (Stone, IAEA, INDC(NDS)-0833, 2021). A site's number counts its element's sites in the structure's order.", "The remaining notes are on the crystal's structure and ground state.", "r²SCAN puts the magnetic metals Cr, Fe and Co too low in energy beside many of their compounds, so one that has been made can seem unstable, most of all where that element is among its competing phases.", "A non-collinear magnetic order, of which none was calculated, may be lower.", "r²SCAN can give a metal moments that are too large, or that the real one lacks, and can choose the wrong order."], "caution": "Some of these results are doubtful; see the notes after them.", "values": {"sites": {"La": {"Vzz_1e21_V_per_m2": -6.92, "asymmetry": 0.0, "isotope": "139La", "quadrupole_coupling_size_MHz": 34.5, "highest_NQR_line_MHz": 7.39}, "Fe": {"Vzz_1e21_V_per_m2": 3.78, "asymmetry": 0.44}, "Al1": {"Vzz_1e21_V_per_m2": 0.19, "asymmetry": 0.0, "Vzz_axis": "along c", "isotope": "27Al", "quadrupole_coupling_size_MHz": 0.664, "highest_NQR_line_MHz": 0.199}, "Al2": {"Vzz_1e21_V_per_m2": -2.15, "asymmetry": 0.32, "isotope": "27Al", "quadrupole_coupling_size_MHz": 7.64, "highest_NQR_line_MHz": 2.25}}}, "structure": {"origin_choice": 2, "cell": {"a": 10.631, "c": 6.886}, "sites": [["La", "4a", 0, 0.75, 0.125], ["Fe", "8d", 0, 0, 0.5], ["Al", "4b", 0, 0.25, 0.375], ["Al", "32i", 0.1234, 0.0509, 0.1957]], "relaxed_in": "r²SCAN", "starting_structure": "a calculated one from the Alexandria database"}, "ground_state": {"method": "r²SCAN", "program": "dft", "energy_above_hull_meV_per_atom": 28, "magnetic_order": "antiferromagnetic"}, "notes_on_the_results": {"notes": ["At Al1, a coarser mesh of k-points changes the gradient by 8%.", "By Löwdin's projections, Al1's p orbital along the axis of Vzz holds 0.77 electrons, and the two across it 0.74 each on average; Al2's p orbital along the axis of Vzz holds 0.82 electrons, and the two across it 0.71 each on average. These counts move charge from anions to cations, so they compare only between sites with like neighbours, and to about 0.03 electron. In our tests an imbalance of under 0.2 electron followed the gradient poorly.", "At La and Fe, a coarser mesh of k-points may change the gradient by up to a quarter, or by 0.04 × 10²¹ V/m² where it is small.", "The gradients are those of the magnetic state, whose order, uneven filling of the orbitals or slight distortion can give a site a gradient or an asymmetry that the structure's symmetry forbids. Where it makes a site's atoms differ, the largest is given. Vzz runs from +0.135 to +0.187 at Al1, from −2.15 to −2.01 at Al2 and from −6.92 to −6.64 at La. An NQR line leaves out the hyperfine field of that order, which would split it.", "The remaining notes are on the crystal's structure and ground state.", "In its magnetic order, a distortion shifts atoms by up to 0.01 Å, which is averaged out in the structure that is given."]}, "run_times": {"this_property": ["r²SCAN single point with electric field gradients, 2 runs (48 atoms, spin-polarised): 74 s (128 k-points) and 2.7 min (72 k-points) on 16 vCPUs.", "r²SCAN single point (48 atoms, 128 k-points, spin-polarised): 95 s on 16 vCPUs (AMD EPYC).", "Together these used 88 vCPU-minutes."]}}